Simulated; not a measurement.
{"formula": "RbAu(SO4)2", "space_group": "P-1", "property": "spin–orbit splittings at the band edges", "method": {"name": "r²SCAN with spin–orbit coupling", "program": "dft", "known_error": "In our tests on 11 semiconductors with no atom heavier than tellurium, r²SCAN's split-off energies were typically 5% under the measured ones (in Carrier and Wei, arXiv:cond-mat/0403409), while its gaps are usually too narrow, and its spin splittings have had only one test against measurement (Sakano et al., arXiv:1205.3005)."}, "notes": ["The bands, and so the gap, were made self-consistent with spin–orbit coupling, with no atom moved.", "The crystal has an inversion, which with time reversal keeps every level twofold, so no band's spins are split.", "Coordinates of k are in the reciprocal axes of the conventional cell.", "The remaining notes are on the crystal's structure and ground state.", "In our tests on compounds of Rh, Ir, Pd, Pt or Au with oxygen or a halogen, the gap in r²SCAN was typically 30 to 50% narrower than HSE06's, which may itself be too wide."], "structure": {"cell": {"a": 4.221, "b": 5.041, "c": 8.89, "alpha": 78.09, "beta": 89.04, "gamma": 74.19}, "sites": [["Rb", "1a", 0, 0, 0], ["Au", "1g", 0, 0.5, 0.5], ["S", "2i", 0.456, 0.614, 0.7363], ["O", "2i", 0.2162, 0.7369, 0.5951], ["O", "2i", 0.2474, 0.6015, 0.313], ["O", "2i", 0.3226, 0.4498, 0.8604], ["O", "2i", 0.4558, 0.1469, 0.2309]], "relaxed_in": "r²SCAN", "starting_structure": "a measured one from the Crystallography Open Database"}, "values": {"r²SCAN_gap_without_the_coupling_eV": 2.22, "r²SCAN_gap_with_the_coupling_eV": 2.27, "valence_top_at": "zone-boundary point k = (0.5, 0.5, 0)", "conduction_bottom_at": "near k = (0.18, 0.15, 0.39)", "valence_spin_splitting_meV": 0, "valence_spin_splitting_coefficient_α_eV_Å": 0, "conduction_spin_splitting_meV": 0, "conduction_spin_splitting_coefficient_α_eV_Å": 0}, "ground_state": {"method": "r²SCAN", "program": "dft", "energy_above_hull_meV_per_atom": 0, "magnetic_order": "none"}, "notes_on_the_results": {"notes": ["Without the coupling, neither edge is a threefold level that lies clear of the other bands, so no split-off energy is given."]}, "run_times": {"this_property": ["r²SCAN+SOC single point with band energies (12 atoms, 60 k-points, with a search for the band edges over many further k-points): 13 s on 16 vCPUs (AMD EPYC)."]}}